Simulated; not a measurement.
{"formula": "La8Ir4Pt", "space_group": "C2/m", "property": "orbital make-up of the electronic states", "method": {"name": "r²SCAN, with Löwdin's projections of the states", "program": "our DFT code", "known_error": "In our tests on 61 crystals, our DFT code and VASP agreed within 0.05 eV on a centre and 1 point on a share nine times in ten, but another choice of orbitals often changes a share by 10 to 60% of itself, and typically moves a centre by 0.1 eV, or by 0.3 for an early metal's d and 0.7 for a metal's p."}, "notes": ["Our DFT code projects the states on free atoms' orbitals, made orthogonal by Löwdin's method, and our own script averages over energy, so counts and shares are approximate.", "The values leave out spin–orbit coupling."], "caution": "Some of these results are doubtful; see the notes after them.", "values": {"filled_shells": null, "shares_at_the_fermi_level_percent": null}, "structure": {"cell": {"a": 17.928, "b": 4.267, "c": 13.034, "beta": 125.32}, "sites": [["La", "4i", 0.0616, 0, 0.6773], ["La", "4i", 0.1775, 0, 0.0349], ["La", "4i", 0.3023, 0, 0.4347], ["La", "4i", 0.4496, 0, 0.8048], ["Ir", "4i", 0.1234, 0, 0.3913], ["Ir", "4i", 0.3697, 0, 0.1476], ["Pt", "2a", 0, 0, 0]], "relaxed_in": "r²SCAN", "starting_structure": "a calculated one from the Alexandria database"}, "ground_state": {"method": "r²SCAN", "program": "our DFT code", "energy_above_hull_meV_per_atom": 10, "magnetic_order": "ferromagnetic", "kind_of_order_is_decided_in_this_method": false}, "notes_on_the_results": {"notes": ["A run for this analysis departs from the ground state's: a moment differs by 0.44 μB. So one of the two isn't converged, or they are in different states. For that reason its figures, which follow, don't count as the crystal's values. Filled states per atom, of the shells that this analysis covers, with their centre, and in brackets their mean energies around the 10% and the 90% mark: La 5d, 2.1 electrons at −2.30 eV (−3.75 to −0.31); La 4f, 0.2 electrons at −2.35 eV (−3.31 to −0.43); Ir 5d, 8.0 electrons at −2.66 eV (−3.34 to −2.19); Pt 5d, 9.0 electrons at −3.49 eV (−3.96 to −2.70). Energies are from the Fermi level, and states are counted down to −12 eV, or −17 for La 5d. A shell may have gaps between its marks, and a little weight in a distant band can pull either one far out. The d shell of La is wide enough to take in part of its neighbours' states, so its count can be too high. The f shell of La is empty in the free atom, so what is counted in it is mixed in from other states, and depends much on the projection.", "A run for this analysis departs from the ground state's: a moment differs by 0.44 μB. So one of the two isn't converged, or they are in different states. For that reason its figures, which follow, don't count as the crystal's values. States at the Fermi level, per eV and per atom of each element: La 5d 0.811, La 4f 0.072, Ir 5d 0.118 and Pt 5d 0.077. So the states there are 66% La 5d, 6% La 4f, 5% Ir 5d, 1% Pt 5d and 23% in other orbitals. The d shell of La is wide enough to take in part of its neighbours' states, so its share can be too high. The f shell of La is empty in the free atom, so its share depends much on the projection. All the states, of both spins, per eV and atom: 0.759 at the Fermi level. Below it they average 0.631 over 0.3 eV and 0.493 over 1.5 eV, and above it 0.794 and 1.149. Within 1.5 eV of the Fermi level, and averaged over about 0.1 eV, that density is highest (1.61) at +1.05 eV. It is lowest (0.25) at the lower end of that range.", "The remaining notes are on the crystal's structure and ground state.", "DFT often gives a metal weak moments that the real one lacks, so this one's may not be real."]}, "run_times": {"this_property": ["Our DFT code, r²SCAN single point with density of states (13 atoms, 9×9×9 k-mesh, 16×16×16 k-mesh for the density of states, spin-polarised): 14 min on 16 vCPUs (AMD EPYC).", "Our DFT code, r²SCAN single point with density of states (13 atoms, 13×13×13 k-mesh, 16×16×16 k-mesh for the density of states, spin-polarised): 15 min on 32 vCPUs (AMD EPYC).", "Together these used 12 vCPU-hours."]}}